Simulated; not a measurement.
{"formula": "CdIn2F8", "space_group": "C2/m", "property": "relaxed structure and formation energy", "method": {"name": "r²SCAN", "program": "dft", "known_error": "On oxides and halides in our tests, it missed measured formation enthalpies by 0.07 eV per atom and volumes by 1% on average. Its competing phases and elements may have used any of our builds. Put on one zero, their energies agreed within 0.13 meV per atom in nine of ten, but about one magnetic run in fifty ended in another state."}, "notes": ["A learned potential took the relaxation's first steps, and DFT finished it. No distortion of lower symmetry was looked for, except any that an order of spins or orbitals brings, so the crystal may be unstable against one.", "The hull is built from a list of measured and predicted phases of these elements, in the same method. Most of those were relaxed by a learned potential and then loosely by DFT, which in a few left the potential's cell as it was.", "A label such as F1 counts that element's sites, in the structure's order.", "The formation energy is relative to hcp Cd, tetragonal In and F₂ molecules.", "Our list of phases has no other structure of this formula, so none was compared.", "The gap of a halide in r²SCAN is typically 25 to 35% too narrow, by our tests."], "structure": {"cell": {"a": 8.874, "b": 6.705, "c": 5.402, "beta": 103.12}, "sites": [["Cd", "2a", 0, 0, 0], ["In", "4i", 0.3195, 0, 0.5569], ["F", "4i", 0.1877, 0, 0.8178], ["F", "4i", 0.4385, 0, 0.2636], ["F", "8j", 0.143, 0.1922, 0.3201]], "relaxed_in": "r²SCAN", "before_relaxation": {"source": "a calculated one from the Alexandria database", "space_group": "C2/m", "cell": {"a": 8.993, "b": 6.834, "c": 5.453, "beta": 102.51}, "sites": [["Cd", "2a", 0, 0, 0], ["In", "4i", 0.3187, 0, 0.5571], ["F", "4i", 0.1924, 0, 0.8284], ["F", "4i", 0.4401, 0, 0.2639], ["F", "8j", 0.1423, 0.1912, 0.3232]]}}, "values": {"formation_energy_eV_per_atom": -2.682, "energy_above_hull_meV_per_atom": 38, "cohesive_energy_eV_per_atom": 3.85, "band_gap_eV": 4.25, "gap_is_direct": false, "least_direct_gap_eV": 4.32, "density_g_per_cm3": 5.24, "volume_Å3_per_atom": 14.23, "magnetic_order": "none", "dimensions_of_bonding": 3, "is_polar": false, "nearest_neighbours_Å": {"In–F": 2.03, "Cd–F": 2.12}, "neighbours": {"Cd": "6 F (2 at 2.12 and 4 at 2.29 Å) [CdF₆ octahedron, angles 68 to 112°]", "In": "7 F at 2.03 to 2.20 Å", "F1": "1 In at 2.03 Å and 1 Cd at 2.12 Å (In–F–Cd 164°)", "F2": "2 In at 2.09 and 2.15 Å (106° apart)", "F3": "2 In at 2.17 and 2.20 Å and 1 Cd at 2.29 Å"}, "shortest_distances_of_other_pairs_Å": {"In–In": 3.4, "Cd–In": 3.64}, "lowest_mixture_of_other_formulas": [{"formula": "InF3", "space_group": "R-3c", "share_of_atoms": 0.727, "formation_energy_eV_per_atom": -2.804, "structure_is_from": "the Materials Project"}, {"formula": "CdF2", "space_group": "Fm-3m", "share_of_atoms": 0.273, "formation_energy_eV_per_atom": -2.495, "structure_is_from": "the Materials Project"}], "energy_above_that_mixture_meV_per_atom": 38}, "notes_on_the_results": {"notes": ["Through its 6 F, Cd shares edges with 2 In, and corners with 6 In. Through its 7 F, In shares edges with 1 Cd and 3 In, and corners with 3 Cd.", "No moments survive from a start with parallel spins.", "The band gap is indirect, from a point near k = (0.15, 0, 0.32) to Γ. The least direct gap lies at Γ. Here k is in the reciprocal axes of the conventional cell."]}, "run_times": {"relaxation_and_ground_state": ["The learned potential PET-MAD, first guess at the structure, which DFT may not use (11 atoms): 11 s on 4 vCPUs (AMD EPYC).", "r²SCAN single point, 2 runs (11 atoms): 12 s (288 k-points) and 16 s (64 k-points, spin-polarised) on 4 vCPUs.", "r²SCAN relaxation (11 atoms, 64 k-points, 6 steps): 29 s on 4 vCPUs (Intel Xeon).", "r²SCAN single point with band energies (11 atoms, 64 k-points, bands at 129 k-points): 9 s on 16 vCPUs (Intel Xeon).", "r²SCAN single point with band energies, 2 runs (11 atoms, 64 k-points): 10 s (bands at 15 k-points) and 12 s (bands at 22 k-points) on 4 vCPUs (Intel Xeon).", "Together these used 8.4 vCPU-minutes."]}}